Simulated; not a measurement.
{"material": "amorphous Ga₀.₇Si₀.₃O₁.₆₅ on GaN", "family": "amorphous insulators on GaN and silicon carbide", "design": {"channel": "GaN", "host": "Ga", "guest": "Si", "share": 0.3, "nitrogen": 0}, "what": "one cell of amorphous Ga₀.₇Si₀.₃O₁.₆₅", "formula": "Ga32O76Si14", "method": "Quenched from the melt with the learned potential PET-MAD, which also gave the vibrations, and relaxed with its cell in r²SCAN (our DFT code). The gap with vibrations is from one snapshot, so its difference from the gap at rest is noisy. A gap is at Γ. It passes over one filled level for every 20 anions, and up to as many empty ones that are spread over fewer than ten atoms. The optical permittivity is from r²SCAN in VASP.", "check_against_measurements": {"summary": "Barriers for holes were compared with 18 photoemission values from three groups, mostly of simple oxides on GaN. A change of insulator within one group's values was 0.63 eV off, against 1.03 eV for predicting no change, but among the metal oxides alone it was hardly better than predicting no change. Barriers for electrons failed the same check (1.6 eV off, no better than no change), and oxynitrides, the interface's own dipole and the other properties are unchecked.", "properties": {"barrier for holes": {"bar": "missed, with an error in a change of 0.63 eV, where 0.5 was allowed and predicting no change gives 1.03", "least_change_taken_as_resolved": "0.65 eV"}}, "failed": {"barrier for electrons": "an error in a change of 1.63 eV, against a bar of 0.50 and 1.60 for predicting no change"}}, "known_limit": "Against 12 measured cases on GaN and SiC, ten of this method's conduction edges were within about 0.8 eV, as often high as low. MgO's was about 3 eV too low, and that of an oxide of Al and Ti 1.5 eV too high. So a change in the barrier for electrons between insulators was no better than predicting none.", "caveats": ["By our own rule, a cell is partly crystallised if its cations' strongest Bragg peak is over half a perfect crystal's. Glassy ones have 0.15 to 0.4 of it, and some lie between.", "The hybrid's gaps of these glasses can miss those of real films by about 2 eV either way. Silica's is 9.9 eV against a measured 8.9 (Afanas'ev and Stesmans, 2000), and MgO's barriers on GaN are 2.3 eV for holes and 0.1 for electrons, against a measured 1.2 and 2.8 (Supardan and colleagues, 2019)."], "quench_ps": 14.4, "partly_crystallised": false, "density_g_cm3": 3.901, "optical_permittivity_zz": 2.85, "gap_ev": {"r2scan": 3.115, "hse06": 4.301, "dielectric_dependent_pbe0": 6.091, "dielectric_dependent_pbe0_with_vibrations": 5.756}, "cations": {"Ga": {"anions_around": 4.188, "median_bond_angstrom": 1.871}, "Si": {"anions_around": 4.0, "median_bond_angstrom": 1.619}}, "largest_force_left_ev_angstrom": 0.035, "structure_from_learned_potential": {"lattice_angstrom": [[11.812, 0.0, 0.0], [0.0, 11.812, 0.0], [0.0, 0.0, 11.812]], "sites_fractional": [["O", 0.5391, 0.3494, 0.0327], ["O", 0.2991, 0.7034, 0.9372], ["O", 0.4764, 0.7857, 0.3411], ["O", 0.8601, 0.5631, 0.3501], ["Ga", 0.2985, 0.5408, 0.9733], ["O", 0.0166, 0.7758, 0.9873], ["O", 0.731, 0.4547, 0.0226], ["Ga", 0.7976, 0.0596, 0.9803], ["Ga", 0.5655, 0.2102, 0.9747], ["Si", 0.7695, 0.0028, 0.3932], ["O", 0.5891, 0.2624, 0.4838], ["O", 0.1797, 0.3811, 0.2872], ["O", 0.0669, 0.9611, 0.5631], ["Ga", 0.7952, 0.8912, 0.7429], ["O", 0.2334, 0.1624, 0.2683], ["Ga", 0.0559, 0.114, 0.9042], ["O", 0.0152, 0.686, 0.2522], ["Si", 0.3771, 0.8103, 0.9797], ["O", 0.2863, 0.9304, 0.6195], ["Ga", 0.2445, 0.6444, 0.7827], ["O", 0.6502, 0.8299, 0.7381], ["O", 0.8566, 0.9388, 0.0707], ["O", 0.2169, 0.3596, 0.683], ["Ga", 0.9093, 0.5701, 0.4936], ["O", 0.5524, 0.5762, 0.0686], ["O", 0.3764, 0.7412, 0.721], ["Ga", 0.5861, 0.8196, 0.4492], ["O", 0.7348, 0.7525, 0.9992], ["O", 0.8348, 0.3177, 0.1756], ["O", 0.0029, 0.4421, 0.5104], ["Ga", 0.4925, 0.2274, 0.3725], ["Ga", 0.2104, 0.2154, 0.7269], ["O", 0.3827, 0.002, 0.2383], ["O", 0.2291, 0.7378, 0.2722], ["Ga", 0.0701, 0.4058, 0.8737], ["Ga", 0.7279, 0.3113, 0.2779], ["O", 0.396, 0.1254, 0.4206], ["O", 0.1008, 0.2528, 0.8505], ["Ga", 0.3431, 0.7044, 0.3636], ["O", 0.5384, 0.356, 0.7322], ["Si", 0.8584, 0.4952, 0.0131], ["O", 0.0856, 0.7918, 0.4335], ["O", 0.7408, 0.4069, 0.8031], ["O", 0.0733, 0.8958, 0.2241], ["Si", 0.198, 0.0086, 0.5461], ["O", 0.6432, 0.9468, 0.3944], ["Si", 0.3094, 0.0689, 0.3316], ["O", 0.8619, 0.9456, 0.6191], ["Ga", 0.9693, 0.0665, 0.6359], ["O", 0.9619, 0.699, 0.5706], ["Ga", 0.879, 0.7278, 0.9373], ["Ga", 0.9433, 0.2658, 0.089], ["O", 0.9534, 0.3972, 0.988], ["O", 0.9597, 0.2111, 0.597], ["O", 0.633, 0.4382, 0.2242], ["O", 0.441, 0.1221, 0.9803], ["Ga", 0.1064, 0.4463, 0.6303], ["Ga", 0.1253, 0.7185, 0.58], ["O", 0.2919, 0.7372, 0.5128], ["O", 0.7307, 0.2556, 0.6464], ["O", 0.7851, 0.5445, 0.602], ["O", 0.6768, 0.1229, 0.053], ["O", 0.9912, 0.4528, 0.7428], ["O", 0.012, 0.0239, 0.7811], ["Ga", 0.5854, 0.9313, 0.8423], ["Si", 0.3754, 0.0505, 0.8842], ["O", 0.9185, 0.1554, 0.9774], ["O", 0.5124, 0.8098, 0.927], ["O", 0.7614, 0.1015, 0.4902], ["Si", 0.3581, 0.8168, 0.6049], ["O", 0.0909, 0.976, 0.9688], ["O", 0.6303, 0.4991, 0.4415], ["Ga", 0.4657, 0.8788, 0.2133], ["Ga", 0.6523, 0.0723, 0.197], ["Ga", 0.501, 0.4967, 0.766], ["O", 0.7932, 0.7404, 0.2339], ["O", 0.6537, 0.2054, 0.8489], ["O", 0.1592, 0.5308, 0.8971], ["O", 0.4921, 0.8285, 0.5756], ["O", 0.7341, 0.9811, 0.8611], ["O", 0.2702, 0.1148, 0.8276], ["O", 0.612, 0.9213, 0.1607], ["Ga", 0.9514, 0.8545, 0.5102], ["Ga", 0.0554, 0.8685, 0.8406], ["O", 0.0309, 0.2294, 0.3489], ["Ga", 0.8442, 0.4978, 0.7483], ["Si", 0.1034, 0.7824, 0.2948], ["O", 0.1797, 0.5853, 0.6404], ["O", 0.8659, 0.5762, 0.8961], ["O", 0.3275, 0.9307, 0.9402], ["Si", 0.7152, 0.2282, 0.5145], ["O", 0.7858, 0.0608, 0.27], ["O", 0.4011, 0.7886, 0.1103], ["O", 0.1416, 0.7732, 0.7423], ["O", 0.4302, 0.3578, 0.3161], ["O", 0.6828, 0.7125, 0.5031], ["O", 0.588, 0.6182, 0.8248], ["O", 0.1923, 0.1327, 0.5977], ["O", 0.8893, 0.5751, 0.1184], ["Ga", 0.5244, 0.4808, 0.3364], ["Ga", 0.3108, 0.4408, 0.2449], ["Ga", 0.7474, 0.8426, 0.1336], ["Si", 0.6092, 0.4519, 0.0848], ["O", 0.3266, 0.4696, 0.0981], ["O", 0.2288, 0.9915, 0.4136], ["O", 0.0856, 0.2412, 0.1308], ["O", 0.3626, 0.5285, 0.8239], ["O", 0.7974, 0.3065, 0.4265], ["O", 0.4703, 0.0114, 0.7905], ["O", 0.3897, 0.5616, 0.3266], ["Ga", 0.5399, 0.7235, 0.7079], ["Ga", 0.9589, 0.29, 0.4657], ["O", 0.8676, 0.9097, 0.3992], ["O", 0.9046, 0.804, 0.8046], ["Ga", 0.5999, 0.6782, 0.9661], ["Si", 0.6639, 0.3041, 0.7567], ["Ga", 0.0159, 0.9018, 0.0848], ["Si", 0.6599, 0.5835, 0.5412], ["Si", 0.1321, 0.2548, 0.2606], ["Si", 0.8872, 0.6415, 0.2413], ["O", 0.6055, 0.2055, 0.262], ["O", 0.5487, 0.5855, 0.6262]]}, "structure_after_r2scan": {"lattice_angstrom": [[11.682, 0.095, -0.034], [0.095, 11.792, 0.024], [-0.034, 0.024, 11.867]], "sites_fractional": [["O", 0.5379, 0.3496, 0.0324], ["O", 0.2983, 0.704, 0.9369], ["O", 0.475, 0.7873, 0.3401], ["O", 0.8591, 0.5625, 0.3526], ["Ga", 0.3012, 0.541, 0.9743], ["O", 0.0189, 0.7729, 0.9892], ["O", 0.731, 0.4527, 0.0235], ["Ga", 0.7983, 0.0602, 0.9792], ["Ga", 0.562, 0.211, 0.9727], ["Si", 0.7692, 0.0002, 0.3895], ["O", 0.5879, 0.2599, 0.4844], ["O", 0.173, 0.39, 0.2859], ["O", 0.0651, 0.967, 0.5612], ["Ga", 0.7956, 0.8924, 0.7443], ["O", 0.2424, 0.1758, 0.2769], ["Ga", 0.0603, 0.1126, 0.9018], ["O", 0.0073, 0.6928, 0.2555], ["Si", 0.3773, 0.8087, 0.9809], ["O", 0.2862, 0.9309, 0.6149], ["Ga", 0.2477, 0.6455, 0.7832], ["O", 0.6503, 0.8318, 0.7379], ["O", 0.8561, 0.9368, 0.0692], ["O", 0.2211, 0.3584, 0.6835], ["Ga", 0.9094, 0.5722, 0.4954], ["O", 0.55, 0.5762, 0.0647], ["O", 0.3784, 0.743, 0.7199], ["Ga", 0.5867, 0.8209, 0.4466], ["O", 0.7348, 0.7535, 0.9985], ["O", 0.8369, 0.3152, 0.1771], ["O", 0.0055, 0.4439, 0.5131], ["Ga", 0.492, 0.2244, 0.3723], ["Ga", 0.2068, 0.2146, 0.726], ["O", 0.3674, 0.9962, 0.2285], ["O", 0.225, 0.736, 0.2723], ["Ga", 0.0706, 0.4074, 0.8761], ["Ga", 0.7298, 0.3117, 0.2789], ["O", 0.4097, 0.108, 0.413], ["O", 0.098, 0.2545, 0.8491], ["Ga", 0.3424, 0.7054, 0.3625], ["O", 0.5427, 0.3588, 0.727], ["Si", 0.8585, 0.4954, 0.0162], ["O", 0.0868, 0.7943, 0.4356], ["O", 0.7491, 0.3977, 0.803], ["O", 0.0715, 0.8995, 0.2247], ["Si", 0.1971, 0.012, 0.5431], ["O", 0.6402, 0.9501, 0.3933], ["Si", 0.3097, 0.0676, 0.3288], ["O", 0.8604, 0.9462, 0.6201], ["Ga", 0.9652, 0.0684, 0.6369], ["O", 0.963, 0.6997, 0.5716], ["Ga", 0.8806, 0.7269, 0.9384], ["Ga", 0.9454, 0.2636, 0.0889], ["O", 0.9564, 0.3977, 0.9917], ["O", 0.9626, 0.2142, 0.5996], ["O", 0.6315, 0.4382, 0.2238], ["O", 0.4329, 0.1292, 0.9787], ["Ga", 0.1095, 0.4489, 0.6337], ["Ga", 0.1281, 0.7187, 0.5807], ["O", 0.2942, 0.7359, 0.5122], ["O", 0.7317, 0.2463, 0.6464], ["O", 0.7851, 0.5439, 0.6031], ["O", 0.6752, 0.1233, 0.0514], ["O", 0.9937, 0.4583, 0.745], ["O", 0.0095, 0.0239, 0.7811], ["Ga", 0.584, 0.9308, 0.8432], ["Si", 0.37, 0.0503, 0.8875], ["O", 0.9212, 0.1536, 0.9785], ["O", 0.5118, 0.808, 0.9255], ["O", 0.7671, 0.1009, 0.4841], ["Si", 0.3598, 0.8169, 0.6027], ["O", 0.0913, 0.9729, 0.9676], ["O", 0.6299, 0.4957, 0.4427], ["Ga", 0.4628, 0.8786, 0.2109], ["Ga", 0.6523, 0.0738, 0.1951], ["Ga", 0.5055, 0.499, 0.764], ["O", 0.7808, 0.7368, 0.2336], ["O", 0.6506, 0.2031, 0.8476], ["O", 0.1617, 0.53, 0.8972], ["O", 0.4944, 0.829, 0.5737], ["O", 0.7338, 0.9814, 0.8616], ["O", 0.2579, 0.1079, 0.8295], ["O", 0.6083, 0.924, 0.159], ["Ga", 0.9515, 0.8558, 0.513], ["Ga", 0.0559, 0.8678, 0.8409], ["O", 0.0327, 0.2321, 0.3525], ["Ga", 0.8434, 0.4985, 0.7504], ["Si", 0.0994, 0.7856, 0.2969], ["O", 0.1844, 0.5858, 0.6419], ["O", 0.8636, 0.5755, 0.8988], ["O", 0.3269, 0.9315, 0.9469], ["Si", 0.7163, 0.2261, 0.5137], ["O", 0.788, 0.054, 0.2656], ["O", 0.4042, 0.7829, 0.11], ["O", 0.1432, 0.775, 0.7411], ["O", 0.4274, 0.356, 0.3185], ["O", 0.6838, 0.7103, 0.4989], ["O", 0.596, 0.6175, 0.8223], ["O", 0.1973, 0.136, 0.5948], ["O", 0.888, 0.5745, 0.1218], ["Ga", 0.5232, 0.4777, 0.3375], ["Ga", 0.3085, 0.4429, 0.2457], ["Ga", 0.7453, 0.8435, 0.1321], ["Si", 0.6076, 0.4515, 0.0847], ["O", 0.3279, 0.4693, 0.0996], ["O", 0.2247, 0.9964, 0.4106], ["O", 0.0886, 0.2399, 0.135], ["O", 0.3676, 0.5307, 0.8259], ["O", 0.7975, 0.3077, 0.4283], ["O", 0.4657, 0.0121, 0.7941], ["O", 0.3889, 0.562, 0.3263], ["Ga", 0.5427, 0.7244, 0.7071], ["Ga", 0.9605, 0.2934, 0.4689], ["O", 0.8641, 0.9017, 0.3998], ["O", 0.9063, 0.8027, 0.8057], ["Ga", 0.6023, 0.6764, 0.964], ["Si", 0.6666, 0.3004, 0.755], ["Ga", 0.0174, 0.8999, 0.0841], ["Si", 0.6596, 0.5826, 0.5395], ["Si", 0.1325, 0.2607, 0.2639], ["Si", 0.8814, 0.6418, 0.2437], ["O", 0.6082, 0.2062, 0.2634], ["O", 0.5485, 0.5874, 0.6246]]}, "run_times": ["r²SCAN and HSE06 on the channel's crystal in our DFT code (4 atoms): 11 s on 16 vCPUs (Intel Xeon).", "melt, quench and vibrations of the glass with PET-MAD, 6 runs (122 atoms): 1,129 to 1,487 s each on 4 vCPUs (Intel Xeon).", "r²SCAN relaxation of the glass in our DFT code, 6 runs (122 atoms): 143 to 1,063 s each on 16 vCPUs (AMD EPYC, Intel Xeon).", "levels of the glass in our DFT code, once with HSE06 and twice with dielectric-dependent PBE0, 6 runs (122 atoms): 358 to 1,308 s each on 16 vCPUs (AMD EPYC, Intel Xeon).", "melt and quench of the insulator on the channel with PET-MAD, 10 runs (304 atoms): 1,395 to 2,077 s each on 16 vCPUs (AMD EPYC).", "r²SCAN relaxation of the stack in our DFT code, 10 runs (394 atoms): 307 to 1,203 s each on 16 vCPUs (AMD EPYC, Intel Xeon)."]}